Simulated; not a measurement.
{"fragment": "Si3H8", "formula": "Si3H8", "covered_by": "Pt*, 28 in the cell, or 17.7 a nm²", "face": "PtSi(011)", "about": "Part of a network of reactions for the thermal atomic layer deposition of PtSi on itself. The slab was cut from the crystal at rev-vdW-DF2's lattice (a = 5.657, b = 3.626, c = 5.967 Å), and is 8.2 Å thick, with its lowest 50% of atoms held and Si outermost. In rev-vdW-DF2 it had the lowest surface energy of 37 endings of 9 low-index faces that aren't polar, each in its smallest cell, at chemical potentials midway between those of the film's equilibria with its two neighbouring solids. In rev-vdW-DF2's tests of this slab with Cl, CO and an adatom, a finer k-mesh than the energies' moved an energy of adsorption by up to 0.02 eV (1.4%), and more held layers by 0.11 eV (9.7%), where the percentages are of those energies' mean size.", "method": "Plane-wave PAW DFT in our DFT code. rev-vdW-DF2 made the structures and vibrations, from starts that learned potentials proposed, and r²SCAN+rVV10, optB88-vdW and RPBE are single points on those structures. optB88-vdW is close kin to rev-vdW-DF2, so their agreement shows little. RPBE has no dispersion, so it binds large fragments too weakly, to the slab and to each other. A star marks what is adsorbed. Energies are electronic, with no zero-point energy unless they say so. PET-MAD ran with D3 dispersion. The slab is Pt48Si48, with its lowest 48 atoms held, in a cell of 1.58 nm² by 30 Å, with a dipole correction. Its k-mesh is 2×2 shifted for structures and 2×2 shifted for energies, which are extrapolated from a Gaussian smearing of 0.2 eV. Each energy had a search for lower electronic states. rev-vdW-DF2's also tested for a magnet, and the other methods have spin only where it found one. In a bond or a structure the slab's atoms are marked (s) and the layer's (l), and z is from the slab's highest atom under the layer alone. Atoms count as bonded within 1.22 times the sum of their covalent radii plus 0.1 Å, and hollows of different stacking aren't told apart. The layer serves as the surface. Its atoms stay near their places in the lowest arrangement found in which all touch the slab, and none of the slab's moves by over about 1.8 Å. Each energy is taken against that layer alone. Whatever the equation names is added to the whole layer. Whether such a layer would form, or last at a process's temperature, isn't tested here.", "the_layer_alone_in_rev-vdW-DF2": {"copies_by_their_bonds": {"Pt to 1 Si": 14, "Pt to 1 Pt and 2 Si": 4, "Pt to 2 Pt and 1 Si": 4, "Pt to 1 Pt and 1 Si": 4, "Pt to 3 Pt and 2 Si": 2}, "contacts_of_bonding_length_between_copies": {"Pt–Pt": 84}, "it_rebuilds_the_face": "It moves atoms of the slab by up to about 1.1 Å."}, "known_errors": ["Against 9 binding energies of H, O and small molecules on Ru, Rh and Ir, derived from measurements, the mean absolute error was 0.33 eV (29% of the mean size) in rev-vdW-DF2, 0.49 (43%) in r²SCAN+rVV10, 0.33 (29%) in optB88-vdW and 0.29 (25%) in RPBE. In rev-vdW-DF2, all of them were too strong. RPBE's error is mostly that of NH₃ and two alkanes, which it binds too weakly or not at all. In rev-vdW-DF2, 7 differences between them of over 0.2 eV (0.61 on average) were 25% off, and 100% had the right sign. So rev-vdW-DF2 missed our pass mark (0.2 eV and 25%, with differences under 50% off and 85% right in sign). Trends between faces are barely tested. No measured case had a halogen, a precursor or a large ligand, or was on Mo or a compound.", "That check is of clean faces. Among spectators only two values were checked, water's binding among O on Ru and CO's barrier to burning among O on Rh (with 0.44 of a layer, against the measured 0.5), and the mean absolute error was 0.18 eV (20% of the mean size) in rev-vdW-DF2, 0.33 (37%) in r²SCAN+rVV10, 0.18 (21%) in optB88-vdW and 0.27 (30%) in RPBE. These are too few for a pass.", "A lower arrangement may exist. A fragment that is no step's reactant has seldom had such a start.", "Of 161 random states and tops on covered faces, a search twice as long from another seed found one lower by over 0.1 eV for 29 (18%), by 1.12 eV at most, and only a higher one for 25. It found one for 1 of the 2 that had none.", "In 14 random cases with no spin in the narrower cells, VASP's r²SCAN+rVV10 gave the saddles' heights over their two ends within 0.008 eV of this program's on average (1.0% of their mean size), and 0.04 eV at worst."], "search": "The learned potential PET-MAD relaxed 112 starts. The starts brought the free molecule down onto the layer, so a lower form may lie behind a barrier. Another learned potential relaxed the lowest again, with more starts. DFT relaxed 2 of the proposed structures.", "outcome": "No minimum was found in which it and the layer both stay whole. In rev-vdW-DF2 the lowest of the starts that broke gave SiH3Si* + SiH* + 4 H*.", "run_times": ["a search for a fragment's layers with the learned potential PET-MAD (128 atoms): 9,086 s on 16 vCPUs (AMD EPYC).", "anneals by molecular dynamics, and relaxations with a learned potential, and not DFT (124 atoms): 121 s on one shared H100.", "relaxations with a learned potential, and not DFT, 2 runs (124 to 135 atoms): 1 to 66 s each on one shared H100.", "rev-vdW-DF2 relaxation of a slab in our DFT code, 6 runs (124 to 135 atoms): 258 to 1,799 s each on 16 vCPUs (AMD EPYC, Intel Xeon).", "rev-vdW-DF2 single point on a slab in our DFT code, with a search for lower electronic states, 3 runs (124 atoms): 56 to 608 s each on 16 vCPUs (AMD EPYC).", "a search for a fragment's poses with the learned potential PET-MAD (135 atoms): 1,143 s on 16 vCPUs (AMD EPYC).", "r²SCAN+rVV10 single point on a slab in our DFT code, with a search for lower electronic states (124 atoms): 268 s on 16 vCPUs (AMD EPYC).", "optB88-vdW single point on a slab in our DFT code, with a search for lower electronic states (124 atoms): 118 s on 16 vCPUs (Intel Xeon).", "RPBE single point on a slab in our DFT code, with a search for lower electronic states (124 atoms): 224 s on 16 vCPUs (Intel Xeon)."]}